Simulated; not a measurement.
{"material": "amorphous SiO₂/largely crystalline HfO₂ with an oxide layer of 75% Ba and 25% B", "family": "dipole layers between amorphous silica and largely crystalline hafnia", "design": {"dopant": "B", "codopant": "Ba", "share": 75}, "added_cations_1e14_per_cm2": {"B": 1.81, "Ba": 5.44}, "method": "Learned potentials made this structure. NEP89 quenched the two films, and PET-MAD relaxed them, and then, with every mass set to 25 u, melted the middle of the stack at 5000 K, held it at 3200 K for 4.5 ps, cooled it to 1400 K in 9 ps and then to 100 K, and relaxed it. r²SCAN at 500 eV (PAW, Γ point, dipole correction) then relaxed it for up to 12 steps, towards 0.12 eV/Å. Atoms tagged 0 stayed where the potentials put them, and those tagged 2 moved as one body. The undoped stacks' and crystalline oxides' values were calculated beforehand in the DFT code, with the same PAW files. A threshold shift is the vacuum step of a blank, which is the same stack with a layer of HfO₂, less this stack's.", "check_against_measurements": "This method missed its check: for six elements, differences between mean shifts were 0.32 V off, where 0.25 was allowed and predicting no change gives 0.44. That supports a large change's direction, and not its size. The other quantities are unchecked. No measured shift was compared for B. No measured shift was compared for Ba.", "limits": "There is no silicon channel, gate metal or fixed charge, and the layer was put at the interface by hand. The potentials have no explicit long-range electrostatics. PET-MAD's energies favour large dipoles more than r²SCAN's do, so it probably exaggerates differences between layers. The slab's free faces can set its gap. The melt's height is fixed by an assumed volume for each oxide, which the added thickness mostly repeats.", "note": "This is one small glass. Its step scatters from glass to glass by 0.6 to 1.2 V, depending on the layer, so only the mean of many is a prediction. A state's shares are as the DFT code divides it among the atoms, and another division would give other shares.", "zero_of_the_shifts": "The blank only adds HfO₂ to HfO₂, which should shift nothing, yet its vacuum step lies 0.26 ± 0.05 V from that of the stack with no layer, for an unknown cause. So the zero of these shifts is unsure by about that much, and those from the blank were mostly more negative than the measured ones.", "threshold_shift_of_all_cells_V": {"mean": -1.201, "standard_error": 0.093, "cells": 127, "mean_from_the_stack_with_no_layer": -0.94}, "r2SCAN": {"vacuum_step_hafnia_less_silica_eV": 1.286, "slab_gap_eV": 2.638, "highest_filled_state_shares": {"O": 0.95, "Si": 0.0, "Hf": 0.04, "Ba": 0.01, "B": 0.0}, "lowest_empty_state_shares": {"O": 0.71, "Si": 0.27, "Hf": 0.0, "Ba": 0.02, "B": 0.0}, "threshold_shift_V": -3.147, "largest_force_left_eV_per_angstrom": 0.04, "dopants": {"B": {"effective_coordination_number": 3.0, "oxygen_bond_angstrom": 1.377, "share_of_its_oxygens_on_Si": 0.0, "share_of_its_oxygens_on_Hf": 1.0}, "Ba": {"effective_coordination_number": 5.38, "oxygen_bond_angstrom": 2.659, "share_of_its_oxygens_on_Si": 0.13, "share_of_its_oxygens_on_Hf": 0.87}}, "Si_O_Si_bridges": 47, "oxygens_on_one_Si": 2, "O_O_bonds": 0}, "structure_from_the_learned_potentials": {"cell_angstrom": [10.5, 10.5, 29.0], "elements": "O O O O Si O Si O O O O O Si O O Si Si Si O Si Si O O O Si O Si O O Si O O O Si O O O O O Si Si O O Si O O O O O Si Si O O O O O O Si Si O Si O O O Si Si O O Si O O Si O Hf Hf O O O O O O O O O O O O Hf O O Hf Hf O O O Hf Hf O O Hf O Hf Hf O Hf Hf Hf Hf O O Hf O Hf O O O O O O O O O O Hf O O O O Hf Hf Hf Hf O O O O Hf O Hf O O Hf O O O Ba Ba O Ba O O B O O Ba Ba B O O O Ba", "tags": "01001111001000010100011011110001001000001110110010001011111100011010110121211222221112211222122211121112112111222212111121112122211212222221211111111111111111111", "positions_angstrom": [[7.958, 3.794, 7.444], [6.108, 8.576, 9.885], [5.118, 6.359, 5.144], [9.864, 5.05, 5.893], [2.899, 9.686, 9.372], [0.921, 2.86, 9.668], [3.306, 4.344, 10.661], [6.286, 10.349, 11.83], [9.252, 0.925, 7.595], [0.346, 1.408, 5.462], [4.793, 4.513, 11.34], [6.62, 9.999, 7.458], [1.799, 3.466, 8.406], [5.679, 4.941, 7.232], [5.818, 0.955, 5.285], [10.49, 7.838, 13.08], [1.825, 1.175, 6.14], [5.983, 8.742, 11.529], [1.164, 7.209, 6.351], [4.845, 2.131, 5.835], [5.746, 4.946, 5.6], [6.466, 3.832, 9.496], [6.623, 2.48, 11.632], [1.703, 10.051, 6.145], [1.72, 1.903, 10.738], [2.778, 8.576, 10.569], [8.081, 6.556, 11.624], [7.292, 5.106, 11.791], [5.318, 7.782, 7.473], [0.31, 5.913, 6.925], [3.46, 8.271, 5.799], [2.691, 3.032, 11.459], [8.858, 8.914, 8.624], [5.643, 9.071, 8.407], [2.55, 5.805, 10.772], [2.117, 8.838, 8.224], [7.311, 4.863, 5.135], [4.976, 3.59, 5.083], [1.847, 2.175, 7.428], [2.095, 8.552, 6.625], [9.545, 7.521, 9.191], [10.178, 9.327, 12.458], [7.636, 0.725, 9.726], [9.296, 1.217, 5.966], [1.448, 7.385, 12.474], [4.726, 8.289, 12.356], [4.357, 10.012, 8.725], [9.771, 6.56, 7.95], [8.447, 6.738, 10.081], [6.4, 3.652, 7.916], [5.002, 7.804, 5.873], [8.697, 2.614, 5.39], [9.429, 6.65, 12.541], [8.28, 0.032, 5.416], [10.093, 0.077, 10.052], [8.689, 0.95, 12.114], [3.235, 3.907, 9.089], [8.906, 0.042, 8.912], [7.28, 1.017, 11.304], [0.446, 7.502, 10.054], [6.719, 10.214, 5.82], [3.318, 1.574, 5.562], [5.481, 2.404, 7.346], [0.843, 1.23, 11.937], [10.072, 0.242, 11.674], [8.514, 4.124, 5.947], [2.432, 0.643, 9.957], [6.064, 8.851, 5.196], [6.327, 3.976, 11.07], [7.202, 7.801, 12.131], [1.253, 4.799, 7.657], [1.835, 7.289, 10.894], [6.306, 2.457, 22.093], [8.956, 9.559, 19.737], [7.771, 2.455, 23.486], [2.309, 2.322, 17.881], [10.371, 4.111, 20.261], [1.053, 5.958, 22.096], [1.054, 9.462, 22.093], [1.056, 2.461, 22.102], [9.029, 9.471, 21.895], [3.818, 7.711, 23.852], [2.565, 4.422, 19.377], [10.242, 5.717, 18.097], [4.889, 2.165, 18.041], [6.624, 4.203, 23.915], [3.781, 9.472, 21.896], [8.973, 2.041, 16.307], [2.284, 1.552, 15.082], [3.816, 4.209, 23.862], [5.194, 7.706, 22.386], [7.776, 5.954, 23.484], [4.901, 9.585, 18.209], [1.379, 7.71, 23.905], [9.032, 2.458, 21.903], [5.188, 0.708, 22.385], [5.199, 8.013, 16.874], [7.665, 1.94, 17.956], [2.362, 9.71, 17.988], [10.438, 0.711, 22.388], [4.988, 0.784, 20.262], [6.278, 0.552, 18.73], [3.513, 9.382, 19.707], [6.629, 7.706, 23.911], [3.877, 6.09, 19.785], [3.756, 2.419, 16.283], [7.776, 9.459, 23.482], [3.667, 2.519, 19.697], [7.565, 0.84, 15.437], [5.141, 1.228, 15.349], [2.526, 5.958, 23.482], [6.303, 9.457, 22.096], [2.524, 2.459, 23.49], [9.063, 4.21, 23.859], [10.149, 2.508, 18.098], [1.372, 0.708, 23.914], [6.602, 6.918, 16.026], [2.47, 0.781, 19.963], [9.673, 7.69, 20.21], [7.885, 4.311, 19.528], [9.063, 0.707, 23.86], [10.234, 0.766, 20.155], [4.909, 4.178, 20.252], [9.262, 5.712, 19.8], [6.62, 0.708, 23.911], [10.156, 9.577, 18.166], [3.814, 0.711, 23.858], [1.375, 4.212, 23.917], [10.441, 7.71, 22.383], [8.798, 2.459, 19.728], [1.056, 0.599, 18.423], [10.44, 4.207, 22.391], [4.626, 6.415, 17.967], [9.03, 5.96, 21.899], [9.068, 7.712, 23.852], [3.783, 5.955, 21.899], [2.525, 9.462, 23.48], [3.781, 2.463, 21.904], [5.188, 4.204, 22.39], [8.522, 3.817, 15.845], [6.305, 5.954, 22.1], [1.043, 4.082, 18.134], [4.959, 7.768, 20.345], [1.586, 4.639, 16.389], [7.451, 9.348, 18.423], [6.44, 4.508, 17.367], [1.475, 7.545, 17.157], [0.384, 0.701, 16.32], [8.526, 8.789, 16.079], [6.02, 9.567, 15.539], [4.468, 4.041, 15.634], [0.931, 1.505, 15.337], [0.021, 7.756, 14.651], [2.507, 7.577, 19.603], [4.95, 6.04, 14.108], [10.435, 4.772, 14.556], [6.247, 0.41, 15.441], [3.749, 7.834, 15.574], [7.687, 0.772, 20.176], [10.475, 2.264, 14.722], [3.595, 9.854, 14.059]]}, "structure_after_r2SCAN": {"cell_angstrom": [10.5, 10.5, 29.0], "elements": "O O O O Si O Si O O O O O Si O O Si Si Si O Si Si O O O Si O Si O O Si O O O Si O O O O O Si Si O O Si O O O O O Si Si O O O O O O Si Si O Si O O O Si Si O O Si O O Si O Hf Hf O O O O O O O O O O O O Hf O O Hf Hf O O O Hf Hf O O Hf O Hf Hf O Hf Hf Hf Hf O O Hf O Hf O O O O O O O O O O Hf O O O O Hf Hf Hf Hf O O O O Hf O Hf O O Hf O O O Ba Ba O Ba O O B O O Ba Ba B O O O Ba", "tags": "01001111001000010100011011110001001000001110110010001011111100011010110121211222221112211222122211121112112111222212111121112122211212222221211111111111111111111", "positions_angstrom": [[7.958, 3.794, 7.444], [6.102, 8.58, 9.877], [5.118, 6.359, 5.144], [9.864, 5.05, 5.893], [2.898, 9.684, 9.383], [0.92, 2.861, 9.656], [3.299, 4.36, 10.65], [6.302, 10.347, 11.806], [9.252, 0.925, 7.595], [0.346, 1.408, 5.462], [4.789, 4.531, 11.295], [6.62, 9.999, 7.458], [1.799, 3.466, 8.406], [5.679, 4.941, 7.232], [5.818, 0.955, 5.285], [10.442, 7.864, 13.06], [1.825, 1.175, 6.14], [5.945, 8.755, 11.53], [1.164, 7.209, 6.351], [4.845, 2.131, 5.835], [5.746, 4.946, 5.6], [6.464, 3.815, 9.486], [6.596, 2.475, 11.61], [1.703, 10.051, 6.145], [1.724, 1.906, 10.735], [2.751, 8.57, 10.557], [8.046, 6.562, 11.605], [7.293, 5.098, 11.75], [5.318, 7.782, 7.473], [0.31, 5.913, 6.925], [3.46, 8.271, 5.799], [2.703, 3.035, 11.427], [8.858, 8.914, 8.624], [5.643, 9.071, 8.407], [2.516, 5.802, 10.764], [2.117, 8.838, 8.224], [7.311, 4.863, 5.135], [4.976, 3.59, 5.083], [1.847, 2.175, 7.428], [2.095, 8.552, 6.625], [9.529, 7.517, 9.197], [10.153, 9.333, 12.389], [7.632, 0.733, 9.708], [9.296, 1.217, 5.966], [1.407, 7.397, 12.473], [4.66, 8.342, 12.321], [4.357, 10.012, 8.725], [9.771, 6.56, 7.95], [8.409, 6.748, 10.058], [6.4, 3.652, 7.916], [5.002, 7.804, 5.873], [8.697, 2.614, 5.39], [9.403, 6.675, 12.492], [8.28, 0.032, 5.416], [10.102, 0.104, 10.028], [8.694, 0.987, 12.081], [3.232, 3.919, 9.071], [8.903, 0.043, 8.92], [7.276, 1.023, 11.295], [0.429, 7.498, 10.043], [6.719, 10.214, 5.82], [3.318, 1.574, 5.562], [5.481, 2.404, 7.346], [0.848, 1.234, 11.921], [10.068, 0.266, 11.654], [8.514, 4.124, 5.947], [2.444, 0.652, 9.949], [6.064, 8.851, 5.196], [6.316, 3.973, 11.064], [7.147, 7.786, 12.114], [1.253, 4.799, 7.657], [1.808, 7.29, 10.904], [6.108, 2.566, 22.014], [8.762, 9.655, 19.664], [7.572, 2.563, 23.406], [2.094, 2.423, 17.817], [10.178, 4.216, 20.165], [0.855, 6.066, 22.017], [0.855, 9.57, 22.014], [0.858, 2.569, 22.023], [8.83, 9.579, 21.816], [3.619, 7.82, 23.773], [2.355, 4.528, 19.326], [10.014, 5.801, 18.001], [4.673, 2.26, 17.963], [6.425, 4.311, 23.836], [3.582, 9.58, 21.817], [8.752, 2.142, 16.248], [2.074, 1.606, 15.012], [3.617, 4.318, 23.783], [4.995, 7.814, 22.307], [7.577, 6.063, 23.405], [4.709, 9.681, 18.138], [1.18, 7.819, 23.826], [8.833, 2.567, 21.824], [4.989, 0.816, 22.306], [5.071, 8.085, 16.871], [7.457, 2.041, 17.883], [2.176, 9.818, 17.899], [10.239, 0.819, 22.308], [4.78, 0.887, 20.177], [6.078, 0.656, 18.663], [3.319, 9.484, 19.645], [6.43, 7.814, 23.832], [3.675, 6.189, 19.73], [3.539, 2.49, 16.223], [7.577, 9.568, 23.402], [3.459, 2.62, 19.642], [7.36, 0.925, 15.37], [4.934, 1.287, 15.291], [2.327, 6.066, 23.402], [6.104, 9.565, 22.017], [2.326, 2.567, 23.411], [8.865, 4.318, 23.78], [9.935, 2.608, 18.004], [1.173, 0.816, 23.835], [6.485, 7.004, 16.019], [2.256, 0.875, 19.891], [9.472, 7.793, 20.114], [7.696, 4.397, 19.482], [8.864, 0.815, 23.781], [10.029, 0.873, 20.062], [4.712, 4.275, 20.148], [9.057, 5.814, 19.726], [6.422, 0.816, 23.832], [9.967, 9.662, 18.093], [3.615, 0.819, 23.779], [1.176, 4.32, 23.838], [10.242, 7.819, 22.304], [8.603, 2.549, 19.672], [0.86, 0.689, 18.349], [10.241, 4.316, 22.312], [4.429, 6.489, 17.899], [8.832, 6.069, 21.82], [8.869, 7.82, 23.773], [3.584, 6.064, 21.82], [2.326, 9.571, 23.401], [3.582, 2.571, 21.825], [4.989, 4.312, 22.311], [8.24, 3.897, 15.78], [6.106, 6.062, 22.021], [0.834, 4.17, 18.097], [4.766, 7.871, 20.25], [1.417, 4.742, 16.361], [7.256, 9.441, 18.334], [6.205, 4.557, 17.402], [1.328, 7.608, 17.133], [0.146, 0.781, 16.219], [8.386, 8.923, 16.04], [5.837, 9.633, 15.461], [4.27, 4.093, 15.558], [0.715, 1.597, 15.256], [-0.084, 7.831, 14.624], [2.308, 7.683, 19.534], [4.846, 6.097, 14.145], [10.178, 4.925, 14.665], [6.05, 0.48, 15.374], [3.638, 7.882, 15.546], [7.478, 0.868, 20.101], [10.286, 2.403, 14.654], [3.447, 9.894, 14.099]]}, "run_times": ["melt and quench of 2 cells with the learned potential PET-MAD, 64 runs (161 atoms): 2,412 to 5,776 s each on 4 vCPUs (AMD EPYC, Intel Xeon).", "r²SCAN relaxation, 127 runs (161 atoms): 145 to 1,361 s each on 16 vCPUs (AMD EPYC, Intel Xeon).", "HSE06 single point, 4 runs (161 atoms): 415 to 1,049 s each on 16 vCPUs (AMD EPYC, Intel Xeon)."]}